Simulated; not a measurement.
{"material": "amorphous Al₀.₇Zr₀.₃O₁.₂N₀.₃ on Ge", "family": "amorphous insulators on silicon, germanium and other cubic channels", "design": {"channel": "Ge", "host": "Al", "guest": "Zr", "share": 0.3, "nitrogen": 0.2}, "what": "one cell of amorphous Al₀.₇Zr₀.₃O₁.₂N₀.₃", "formula": "Al32Zr14N14O55", "method": "Quenched from the melt with the learned potential PET-MAD, which also gave the vibrations, and relaxed with its cell in r²SCAN (our DFT code). The gap with vibrations is from one snapshot, so its difference from the gap at rest is noisy. A gap is at Γ. It passes over one filled level for every 20 anions, and up to as many empty ones that are spread over fewer than ten atoms. The optical permittivity is from r²SCAN in VASP.", "check_against_measurements": {"summary": "This method failed its check, against internal photoemission from one group on 12 channels and photoemission from seven groups on silicon. Between channels, a change in the insulator's conduction edge over the channel's valence edge was 0.68 eV off (root mean square), where 0.5 was allowed and predicting no change gives 0.70. A change of insulator was 0.69 eV off for electrons, against 0.64, and 0.87 for holes, against 0.92. Without silica, both were about twice as far off as predicting no change. Against internal photoemission, the conduction edges of insulators other than silica lay 0.5 eV too low on silicon, on average, and 0.5 eV too high on germanium. Barriers for holes were 0.7 eV too high on average, and Al₂O₃'s and HfO₂'s on silicon 0.9 to 2.3 eV too high. Nine of the alloy channels weren't compared, SiGe among them. The channel's gap, which the barrier for electrons subtracts, is unchecked, as are the density, the permittivity and the bonds.", "properties": {}}, "caveats": ["By our own rule, a cell is partly crystallised if its cations' strongest Bragg peak is over half a perfect crystal's. Glassy ones have 0.15 to 0.4 of it, and some lie between.", "The hybrid's gaps of these glasses can miss those of real films by about 2 eV either way. Silica's is 9.9 eV against a measured 8.9 (Afanas'ev and Stesmans, 2000)."], "quench_ps": 13.8, "partly_crystallised": false, "density_g_cm3": 3.733, "optical_permittivity_zz": 3.644, "gap_ev": {"r2scan": 3.439, "hse06": 4.35, "dielectric_dependent_pbe0": 5.306, "dielectric_dependent_pbe0_with_vibrations": 5.206}, "cations": {"Al": {"anions_around": 4.281, "median_bond_angstrom": 1.82}, "Zr": {"anions_around": 5.857, "median_bond_angstrom": 2.132}}, "largest_force_left_ev_angstrom": 0.038, "structure_from_learned_potential": {"lattice_angstrom": [[11.274, 0.0, 0.0], [0.0, 11.274, 0.0], [0.0, 0.0, 11.274]], "sites_fractional": [["N", 0.1564, 0.2177, 0.3994], ["O", 0.6683, 0.9656, 0.6952], ["O", 0.2934, 0.7169, 0.5392], ["O", 0.0391, 0.1401, 0.1419], ["Al", 0.3011, 0.2831, 0.4281], ["Al", 0.6635, 0.932, 0.542], ["Al", 0.3441, 0.9673, 0.2205], ["Al", 0.6113, 0.7137, 0.4149], ["O", 0.1227, 0.467, 0.756], ["Zr", 0.8595, 0.0596, 0.093], ["O", 0.5972, 0.2689, 0.1465], ["Al", 0.5088, 0.9229, 0.7362], ["Zr", 0.9989, 0.8327, 0.8658], ["O", 0.9814, 0.6504, 0.9144], ["Al", 0.1441, 0.125, 0.2701], ["Zr", 0.4546, 0.1963, 0.249], ["Al", 0.9345, 0.8806, 0.5703], ["O", 0.0399, 0.0775, 0.5733], ["O", 0.6594, 0.7596, 0.5564], ["Al", 0.8364, 0.2248, 0.8746], ["O", 0.9846, 0.9549, 0.0075], ["Al", 0.7415, 0.3337, 0.1334], ["O", 0.7377, 0.6383, 0.3591], ["Al", 0.2597, 0.7523, 0.8217], ["O", 0.1698, 0.4212, 0.1608], ["O", 0.8836, 0.2235, 0.4498], ["Al", 0.5402, 0.3407, 0.0124], ["Zr", 0.4218, 0.2422, 0.7899], ["O", 0.4295, 0.4437, 0.0635], ["O", 0.5824, 0.7055, 0.083], ["N", 0.814, 0.6555, 0.0649], ["O", 0.1686, 0.8277, 0.9392], ["O", 0.475, 0.2016, 0.9619], ["Al", 0.1455, 0.7187, 0.5782], ["O", 0.6531, 0.3228, 0.4334], ["O", 0.2595, 0.2671, 0.7601], ["N", 0.4289, 0.1707, 0.4428], ["O", 0.5566, 0.259, 0.6625], ["O", 0.1231, 0.653, 0.0992], ["Al", 0.7989, 0.3574, 0.4027], ["Al", 0.0669, 0.8592, 0.2772], ["Al", 0.6862, 0.7785, 0.9767], ["O", 0.2687, 0.032, 0.5932], ["Zr", 0.7675, 0.7393, 0.213], ["N", 0.118, 0.7247, 0.7388], ["O", 0.6551, 0.6392, 0.8755], ["O", 0.6572, 0.0844, 0.477], ["N", 0.3009, 0.9399, 0.3817], ["Al", 0.0317, 0.5911, 0.7742], ["O", 0.0665, 0.0022, 0.3431], ["Al", 0.6504, 0.9678, 0.2299], ["Al", 0.3254, 0.4432, 0.1806], ["Zr", 0.1595, 0.0224, 0.0148], ["O", 0.9327, 0.9355, 0.7223], ["N", 0.3875, 0.362, 0.3054], ["O", 0.1626, 0.9014, 0.158], ["O", 0.7295, 0.8959, 0.1039], ["O", 0.8469, 0.244, 0.0383], ["Al", 0.0339, 0.2185, 0.5024], ["Al", 0.0229, 0.0675, 0.7287], ["O", 0.7605, 0.3477, 0.8191], ["Zr", 0.5053, 0.5937, 0.974], ["O", 0.8312, 0.3626, 0.2509], ["Al", 0.7323, 0.9519, 0.8321], ["O", 0.4249, 0.0605, 0.7832], ["O", 0.9882, 0.5556, 0.2424], ["N", 0.3036, 0.5827, 0.2665], ["O", 0.6763, 0.435, 0.0252], ["Zr", 0.7633, 0.6054, 0.6019], ["O", 0.1063, 0.2858, 0.944], ["N", 0.0868, 0.575, 0.5181], ["O", 0.4804, 0.631, 0.4113], ["Al", 0.1056, 0.3067, 0.7823], ["Al", 0.391, 0.017, 0.4927], ["O", 0.3541, 0.8572, 0.7549], ["O", 0.0851, 0.8583, 0.5272], ["Al", 0.9726, 0.6065, 0.0774], ["O", 0.5194, 0.3943, 0.8529], ["N", 0.5845, 0.8994, 0.8956], ["O", 0.9239, 0.7942, 0.2771], ["O", 0.3325, 0.9517, 0.0141], ["Al", 0.5751, 0.2151, 0.5071], ["Al", 0.1449, 0.5808, 0.2389], ["Zr", 0.9544, 0.6217, 0.4097], ["Al", 0.2793, 0.9969, 0.7431], ["Al", 0.3843, 0.5037, 0.3934], ["Al", 0.6308, 0.3785, 0.7378], ["O", 0.8123, 0.8281, 0.884], ["O", 0.8744, 0.5653, 0.742], ["N", 0.3517, 0.6708, 0.9311], ["Zr", 0.4905, 0.0188, 0.9962], ["Al", 0.1567, 0.9952, 0.4812], ["O", 0.8489, 0.4863, 0.4862], ["N", 0.7811, 0.0671, 0.2514], ["Al", 0.1561, 0.4507, 0.5912], ["N", 0.145, 0.0272, 0.8264], ["N", 0.5084, 0.024, 0.1814], ["O", 0.3789, 0.8124, 0.2008], ["O", 0.7772, 0.0818, 0.9073], ["O", 0.9396, 0.4589, 0.0183], ["Al", 0.8026, 0.0895, 0.4109], ["Zr", 0.2696, 0.7548, 0.0737], ["O", 0.1381, 0.7277, 0.3292], ["O", 0.6371, 0.5019, 0.6516], ["O", 0.2975, 0.4233, 0.5136], ["Zr", 0.3249, 0.7494, 0.3729], ["O", 0.8957, 0.7293, 0.5517], ["O", 0.9647, 0.2031, 0.7855], ["Zr", 0.7988, 0.5379, 0.9165], ["Zr", 0.035, 0.3265, 0.0901], ["O", 0.6332, 0.8454, 0.3284], ["O", 0.0781, 0.3162, 0.6135], ["O", 0.8239, 0.9536, 0.4922], ["O", 0.4985, 0.9332, 0.5696], ["N", 0.2866, 0.1233, 0.187]]}, "structure_after_r2scan": {"lattice_angstrom": [[11.087, -0.227, 0.249], [-0.227, 11.634, -0.072], [0.249, -0.072, 11.104]], "sites_fractional": [["N", 0.1599, 0.233, 0.3931], ["O", 0.6709, 0.9721, 0.6928], ["O", 0.295, 0.7329, 0.5463], ["O", 0.0448, 0.1446, 0.1347], ["Al", 0.3053, 0.29, 0.4336], ["Al", 0.6551, 0.9331, 0.5354], ["Al", 0.3407, 0.9672, 0.2194], ["Al", 0.6212, 0.7084, 0.444], ["O", 0.1187, 0.4774, 0.7477], ["Zr", 0.8775, 0.0676, 0.0881], ["O", 0.5978, 0.2663, 0.1296], ["Al", 0.5086, 0.9331, 0.735], ["Zr", 0.0036, 0.8341, 0.8642], ["O", 0.9965, 0.6635, 0.9377], ["Al", 0.1482, 0.1392, 0.2657], ["Zr", 0.454, 0.2018, 0.2469], ["Al", 0.9233, 0.8695, 0.5759], ["O", 0.046, 0.0852, 0.5731], ["O", 0.6436, 0.7688, 0.5878], ["Al", 0.8327, 0.2089, 0.8622], ["O", 0.9816, 0.944, 0.019], ["Al", 0.7478, 0.3269, 0.1158], ["O", 0.7527, 0.6579, 0.3731], ["Al", 0.2507, 0.7536, 0.7983], ["O", 0.1744, 0.4042, 0.1628], ["O", 0.8909, 0.1961, 0.4285], ["Al", 0.5422, 0.3475, 0.0026], ["Zr", 0.4237, 0.2458, 0.7725], ["O", 0.4239, 0.4429, 0.0543], ["O", 0.4771, 0.6961, 0.0406], ["N", 0.8288, 0.6637, 0.1038], ["O", 0.177, 0.8244, 0.9376], ["O", 0.4753, 0.2135, 0.9465], ["Al", 0.138, 0.7248, 0.5597], ["O", 0.6581, 0.2938, 0.3863], ["O", 0.2589, 0.2698, 0.7497], ["N", 0.427, 0.1728, 0.4408], ["O", 0.5592, 0.2777, 0.6366], ["O", 0.1483, 0.6526, 0.1231], ["Al", 0.8119, 0.3198, 0.378], ["Al", 0.0982, 0.8687, 0.2947], ["Al", 0.6063, 0.7791, 0.9873], ["O", 0.2656, 0.0337, 0.5977], ["Zr", 0.7947, 0.7725, 0.2358], ["N", 0.1023, 0.7325, 0.7286], ["O", 0.6427, 0.648, 0.8888], ["O", 0.6635, 0.0788, 0.4679], ["N", 0.2999, 0.9423, 0.3834], ["Al", 0.0338, 0.5956, 0.7922], ["O", 0.0776, 0.0143, 0.3415], ["Al", 0.6277, 0.9454, 0.2326], ["Al", 0.3239, 0.4468, 0.1881], ["Zr", 0.1687, 0.012, 0.0207], ["O", 0.9285, 0.9406, 0.7234], ["N", 0.3974, 0.3649, 0.3055], ["O", 0.1836, 0.898, 0.1587], ["O", 0.6701, 0.8425, 0.1171], ["O", 0.8473, 0.2402, 0.0211], ["Al", 0.0348, 0.2192, 0.5002], ["Al", 0.0276, 0.0669, 0.7294], ["O", 0.7437, 0.3037, 0.7977], ["Zr", 0.4592, 0.5674, 0.9199], ["O", 0.8545, 0.335, 0.2252], ["Al", 0.7404, 0.9394, 0.8251], ["O", 0.4276, 0.0691, 0.777], ["O", 0.9927, 0.5683, 0.2663], ["N", 0.3086, 0.5789, 0.2869], ["O", 0.6872, 0.4313, 0.0194], ["Zr", 0.7408, 0.6702, 0.7062], ["O", 0.0971, 0.3136, 0.932], ["N", 0.0856, 0.5798, 0.5046], ["O", 0.4907, 0.6254, 0.4262], ["Al", 0.1032, 0.3174, 0.7727], ["Al", 0.3899, 0.0219, 0.4913], ["O", 0.3547, 0.865, 0.7557], ["O", 0.0743, 0.8629, 0.5206], ["Al", 0.9913, 0.6151, 0.104], ["O", 0.5216, 0.4009, 0.8379], ["N", 0.5784, 0.9062, 0.8937], ["O", 0.9557, 0.8096, 0.2773], ["O", 0.3444, 0.956, 0.0002], ["Al", 0.5817, 0.208, 0.4906], ["Al", 0.149, 0.6055, 0.2829], ["Zr", 0.9164, 0.5837, 0.4387], ["Al", 0.2812, 0.9974, 0.7467], ["Al", 0.391, 0.5037, 0.4001], ["Al", 0.6464, 0.3839, 0.7211], ["O", 0.8072, 0.8028, 0.8477], ["O", 0.8729, 0.5696, 0.7793], ["N", 0.3143, 0.6425, 0.8848], ["Zr", 0.4973, 0.0404, 0.9936], ["Al", 0.1558, 0.9992, 0.4844], ["O", 0.8595, 0.4312, 0.4708], ["N", 0.7846, 0.0164, 0.2387], ["Al", 0.1473, 0.4607, 0.583], ["N", 0.14, 0.0171, 0.832], ["N", 0.5098, 0.0303, 0.1799], ["O", 0.3847, 0.8193, 0.2009], ["O", 0.7893, 0.0621, 0.9116], ["O", 0.9424, 0.4751, 0.0367], ["Al", 0.8115, 0.0627, 0.3976], ["Zr", 0.2902, 0.7523, 0.0581], ["O", 0.1665, 0.7456, 0.3465], ["O", 0.6632, 0.5225, 0.6638], ["O", 0.2988, 0.4275, 0.5194], ["Zr", 0.3515, 0.7544, 0.3773], ["O", 0.8792, 0.72, 0.583], ["O", 0.9717, 0.1976, 0.7822], ["Zr", 0.8043, 0.5652, 0.9607], ["Zr", 0.0324, 0.3371, 0.0897], ["O", 0.6173, 0.8474, 0.3637], ["O", 0.0701, 0.3249, 0.608], ["O", 0.8215, 0.937, 0.4877], ["O", 0.4936, 0.944, 0.5694], ["N", 0.2906, 0.1196, 0.176]]}, "run_times": ["r²SCAN and HSE06 on the channel's crystal in our DFT code (8 atoms): 44 s on 16 vCPUs (Intel Xeon).", "melt, quench and vibrations of the glass with PET-MAD, 6 runs (115 atoms): 2,243 to 3,361 s each on 4 vCPUs (AMD EPYC).", "r²SCAN relaxation of the glass in our DFT code, 6 runs (115 atoms): 124 to 427 s each on 16 vCPUs (AMD EPYC).", "levels of the glass in our DFT code, once with HSE06 and twice with dielectric-dependent PBE0, 6 runs (115 atoms): 169 to 324 s each on 16 vCPUs (AMD EPYC, Intel Xeon).", "melt and quench of the insulator on the channel with PET-MAD, 10 runs (245 atoms): 569 to 1,751 s each on 16 vCPUs (AMD EPYC, Intel Xeon).", "r²SCAN relaxation of the stack in our DFT code, 10 runs (245 atoms): 228 to 1,145 s each on 16 vCPUs (AMD EPYC, Intel Xeon)."]}